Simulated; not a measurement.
{"formula": "Rb2CdI2Cl2", "space_group": "Ama2", "property": "orbital make-up of the electronic states", "method": {"name": "r²SCAN+rVV10, with Löwdin's projections of the states", "program": "our DFT code", "known_error": "In our tests on 61 crystals, our DFT code and VASP agreed within 0.05 eV on a centre and 1 point on a share nine times in ten, but another choice of orbitals often changes a share by 10 to 60% of itself, and typically moves a centre by 0.1 eV, or by 0.3 for an early metal's d and 0.7 for a metal's p."}, "notes": ["Our DFT code projects the states on free atoms' orbitals, made orthogonal by Löwdin's method, and our own script averages over energy, so counts and shares are approximate.", "A shell's centre is the mean energy of the middle 80% of its filled states, over all its element's atoms, and its marks are the means around their 10% and 90% points. Its count includes its share of the bonds, so a formally empty shell has one too.", "In our tests against measurement (in arXiv:1505.05245 and arXiv:2007.11150), r²SCAN put the d states of Zn and Cd 1.6 to 3.2 eV too high.", "Energies are from the valence-band top, and states are counted down to −17 eV. A shell may have gaps between its marks, so its centre is a mean and needn't be a level. Weight in a distant band can pull a mark far out, and the centre too.", "The shares of the highest filled and the lowest empty state are means over any states that are degenerate with them. Those within 0.3 eV can differ, since a flatter band nearby can outweigh that state.", "These states are calculated without spin–orbit coupling, which would split I 5p and Rb 4p.", "The remaining notes are on the crystal's structure and ground state.", "The gap of a halide in r²SCAN+rVV10 is typically 25 to 35% too narrow, by our tests.", "With spin–orbit coupling a gap in r²SCAN+rVV10 is usually too narrow, so it needn't be nearer the real one than the gap without."], "caution": "Some of these results are doubtful; see the notes after them.", "structure": {"cell": {"a": 11.286, "b": 11.296, "c": 8.233}, "sites": [["Rb", "4a", 0, 0, 0], ["Rb", "4b", 0.25, 0.1681, 0.4522], ["Cd", "4b", 0.25, 0.2828, 0.9405], ["I", "8c", 0.0508, 0.305, 0.1378], ["Cl", "4b", 0.25, 0.0804, 0.8229], ["Cl", "4b", 0.25, 0.4276, 0.7122]], "relaxed_in": "r²SCAN+rVV10", "starting_structure": "a calculated one, made by putting other elements into a structure from the Materials Project or the Crystallography Open Database and relaxing it with the learned potential PET-OMat"}, "values": {"filled_shells": {"Rb 4p": {"electrons_per_atom": 6.0, "centre_eV": -9.25, "lower_mark_eV": -9.4, "upper_mark_eV": -9.1}, "Cd 4d": {"electrons_per_atom": 10.0, "centre_eV": -7.03, "lower_mark_eV": -7.1, "upper_mark_eV": -6.9}, "I 5p": {"electrons_per_atom": 5.6, "centre_eV": -0.61, "lower_mark_eV": -2.0, "upper_mark_eV": -0.1}, "Cl 3p": {"electrons_per_atom": 5.7, "centre_eV": -1.55, "lower_mark_eV": -2.8, "upper_mark_eV": -0.7}}, "shares_within_0.3_eV_of_the_valence_band_top_percent": {"I 5p": 89, "Cl 3p": 8, "Cd 4d": 1, "the rest": 2}, "shares_within_0.3_eV_of_the_conduction_band_bottom_percent": {"I 5p": 12, "Cl 3p": 8, "the rest": 80}, "shares_of_the_highest_filled_state_percent": {"I 5p": 96, "Cl 3p": 3, "the rest": 1}, "shares_of_the_lowest_empty_state_percent": {"I 5p": 9, "Cl 3p": 6, "the rest": 84}}, "ground_state": {"method": "r²SCAN+rVV10", "program": "our DFT code", "energy_above_hull_meV_per_atom": 33, "magnetic_order": "none"}, "notes_on_the_results": {"notes": ["The highest energy at which Rb 4p holds most of the states is −9.03 eV, and the next band begins 1.90 eV above that.", "The rest of the states lies in shells that aren't named, such as most elements' outer s, or in no orbital, as between the atoms. At the conduction-band bottom it is so large that the named shells are a poor description. Most metals' empty p shells aren't projected on, so their neighbours' counts and shares take in part of that weight.", "The remaining notes are on the crystal's structure and ground state.", "The crystal lies 33 meV per atom above another structure of this formula, one from Alexandria in space group I4/mmm."]}, "run_times": {"this_property": ["Our DFT code, r²SCAN+rVV10 single point with density of states (14 atoms, 48 k-points, 405-point k-mesh for the density of states): 1.9 min on 16 vCPUs (Intel Xeon)."]}}